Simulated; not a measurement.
{"formula": "GaAl3As4", "space_group": "P-43m", "property": "core-level binding energy in X-ray photoemission", "of": {"line": "As 3d5/2"}, "method": {"name": "HSE06 without the valence electrons' spin–orbit coupling, with a core electron taken out of one atom in a supercell of 32 atoms, and the valence electrons relaxed (ΔSCF)", "program": "dft", "known_error": "In our tests without moments, this calculation in HSE06 put 15 measured lines of elements past Ti too low by 0.4 to 2.8 eV, so only differences between one element's crystals should be set against measurements."}, "notes": ["The hole leaves the supercell charged. The DFT code adds 0.26 eV for its periodic images, with the electrons' permittivity of 9.0 that it gives in r²SCAN.", "Counted from the valence band's top, an energy tells as much of that top as of the atom's charge, and a spectrum that is counted from the Fermi level would lie higher.", "The energies are the calculation's own, with no measured line to set their scale. In the supercell, the DFT code's search for a lower state of the electrons was off. Satellites, vibrations and surfaces are left out.", "The remaining notes are on the crystal's structure and ground state.", "The gap in r²SCAN is typically 20 to 30% too narrow, by our tests."], "values": {"binding_energy_from_the_valence_band_top_eV": 39.64, "counted_from": "the valence band's top"}, "structure": {"cell": {"a": 5.677}, "sites": [["Ga", "1a", 0, 0, 0], ["Al", "3c", 0, 0.5, 0.5], ["As", "4e", 0.2504, 0.2504, 0.2504]], "relaxed_in": "r²SCAN", "starting_structure": "an ordered model of a disordered alloy, made by putting other elements into a structure from the Materials Project or the Crystallography Open Database and relaxing it with the learned potential PET-OMat"}, "ground_state": {"method": "r²SCAN", "program": "dft", "energy_above_hull_meV_per_atom": 3, "magnetic_order": "none"}, "notes_on_the_results": {"notes": ["The same calculation in plain r²SCAN gives 40.74 eV. Part of that difference is the core's own, and alike in all of the element's crystals."]}, "run_times": {"this_property": ["HSE06 single point (8 atoms, 108 k-points): 17 s on 16 vCPUs (AMD EPYC).", "r²SCAN DFPT permittivity and Born charges with their ground state (8 atoms, 5×5×5 k-mesh, 5×5×5 k-mesh for the density and further k-points of its own for the field's response): 31 s on 4 vCPUs (AMD EPYC).", "pydefect, image-charge correction: 2 s on 4 vCPUs (AMD EPYC).", "HSE06 ΔSCF core-level binding energy from a ground state and a spin-polarised core-hole run (32 atoms, 3×3×3 k-mesh): 17 min on 16 vCPUs (AMD EPYC).", "r²SCAN single point (8 atoms, 108 k-points): 6 s on 4 vCPUs (AMD EPYC).", "r²SCAN ΔSCF core-level binding energy from a ground state and a spin-polarised core-hole run (32 atoms, 3×3×3 k-mesh): 35 s on 16 vCPUs (AMD EPYC).", "Together these used 4.7 vCPU-hours."]}}